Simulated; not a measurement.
{"formula": "Zr2Ni9Zn", "space_group": "P4/mmm", "property": "Bader charges", "method": {"name": "r²SCAN, with Bader's analysis of the density", "program": "our DFT code", "known_error": "In our tests on over 100 crystals, our DFT code's and VASP's mean charges of an element differed by 0.01 e in the median, and by about 0.3 e at most, in perchlorates, where our DFT code's match a calculation with all the electrons."}, "notes": ["Sites are numbered by element in the order of the structure's list, and are given only where an element's atoms differ by 0.05 e or more.", "A Bader charge is not an oxidation state: in a salt it's usually smaller, and in an alloy it also counts how the atoms share the space.", "Our own script averages the atoms' charges, and gives any maximum of the density on a bond between two like atoms of a non-metal or metalloid to those atoms.", "Electrons between the atoms, as in an electride, count as an atom's unless the density has a maximum there.", "The remaining notes are on the crystal's structure and ground state.", "r²SCAN can give a metal moments that are too large, or that the real one lacks, and can choose the wrong order."], "caution": "The crystal's structure or ground state is in some doubt; see the notes after the results.", "values": {"mean_charges_e": {"Zr": 1.57, "Ni": -0.38, "Zn": 0.31}, "charges_of_unlike_sites_e": {"Ni1": -0.08, "Ni2": -0.51, "Ni3": -0.52, "Ni4": -0.33}, "mean_basin_volumes_Å3": {"Zr": 11.9, "Ni": 12.5, "Zn": 10.7}}, "structure": {"cell": {"a": 3.683, "c": 10.807}, "sites": [["Zr", "2g", 0, 0, 0.3248], ["Ni", "1c", 0.5, 0.5, 0], ["Ni", "2e", 0, 0.5, 0.5], ["Ni", "2h", 0.5, 0.5, 0.328], ["Ni", "4i", 0, 0.5, 0.1535], ["Zn", "1a", 0, 0, 0]], "relaxed_in": "r²SCAN", "starting_structure": "a calculated one from the Alexandria database"}, "ground_state": {"method": "r²SCAN", "program": "our DFT code", "energy_above_hull_meV_per_atom": 37, "magnetic_order": "ferromagnetic", "kind_of_order_is_decided_in_this_method": false}, "notes_on_the_results": {"notes": ["The remaining notes are on the crystal's structure and ground state.", "The magnetic order is undecided, since the lowest states are too close to rank with confidence."]}, "run_times": {"this_property": ["Our DFT code, r²SCAN single point with Bader charges (12 atoms, 784 k-points, spin-polarised): 33 s on 16 vCPUs (AMD EPYC)."]}}